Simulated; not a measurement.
{"formula": "BiInS3", "space_group": "Pnma", "property": "point defect", "of": {"defect": "S vacancy", "site": ["S", "4c", 0.4965, 0.25, 0.1153]}, "method": {"name": "HSE06 supercell at one k-point, with the atoms held where r²SCAN+rVV10 left them after a search in PBEsol, and corrected for its size", "program": "VASP 6.6.1, with our DFT code for the band gap and the permittivities, and pydefect 0.10.1 for the correction", "known_error": "Seven anion vacancies' levels were 0.5 eV from measured ones on average."}, "notes": ["Charges from +2 to 0 were calculated, in a supercell of 60 atoms whose images lie 10.1 Å apart. There, at one mean-value k-point, away from Γ, VASP relaxed nine defect structures with PBEsol, and then, with r²SCAN+rVV10, the best at each charge that the defect held. A relaxation stops, often at its first step in the second functional, once it is predicted to gain under 4 meV more in the first or 8 meV in the second, and that gain is counted. One that runs out of steps may have up to 50 meV left. The size correction (after Kumagai and Oba) uses a static permittivity of 18 to 35 by axis. Of three sites it is on the one that is lowest at a charge of +2, by 0.27 and 0.32 eV in PBEsol. Its other charges were started only there, and on another site its levels may differ.", "The remaining notes are on the crystal's structure and ground state.", "Without spin–orbit coupling, the gap in r²SCAN+rVV10 of a compound of Pb, Bi or Po can be far wider than the real one, as it is in PbTe and Bi₂Te₃.", "With spin–orbit coupling a gap in r²SCAN+rVV10 is usually too narrow, so it needn't be nearer the real one than the gap without."], "caution": "Some of these results are doubtful; see the notes after them.", "values": {"host_band_gap_eV": 2.17, "stable_charges": [2, 0], "further_charges_may_be_stable": true, "transition_levels": [{"charges": "+2/0", "above_valence_band_eV": 1.9, "below_conduction_band_eV": 0.27}]}, "structure": {"cell": {"a": 9.333, "b": 3.903, "c": 13.11}, "sites": [["Bi", "4c", 0.0166, 0.25, 0.155], ["In", "4c", 0.1571, 0.25, 0.5428], ["S", "4c", 0.1605, 0.25, 0.9776], ["S", "4c", 0.3053, 0.25, 0.7095], ["S", "4c", 0.4965, 0.25, 0.1153]], "relaxed_in": "r²SCAN+rVV10", "starting_structure": "a calculated one from the Alexandria database"}, "ground_state": {"method": "r²SCAN+rVV10", "program": "our DFT code", "energy_above_hull_meV_per_atom": 0, "magnetic_order": "none"}, "notes_on_the_results": {"notes": ["VASP then ran HSE06 on four of the defect's structures and on the perfect cell, with the atoms held. Those are the states that were stable in r²SCAN or might become so, and the hybrid hasn't tested any other charge. The valence-band top is the perfect cell's highest level, moved by r²SCAN's step from its k-point to the true top, and the gap of 2.2 eV is HSE06's by our DFT code. These values leave out spin–orbit coupling, which narrows the ground state's gap by 0.32 eV.", "As the Fermi level rises through the gap, the defect's charge seems to go from +2 to 0. (+2/0) lies 1.90 eV above the valence-band top and 0.27 eV below the conduction-band bottom. It takes more than one electron at once (negative U), and there the charge +1 lies 0.16 eV higher. No negative state was found to be stable in the gap.", "Counting from the valence-band top, the study from r²SCAN+rVV10's energies, in the same gap, has (+2/0) at 1.78 eV.", "At a charge of +2, its 3 nearest In (at first 2.56 to 2.60 Å away) move about 0.3 Å outwards, and its nearest Bi (at first 3.02 Å away) moves about 0.2 Å outwards. At a charge of 0, its 3 nearest In (at first 2.56 to 2.60 Å away) move by up to 0.2 Å outwards and 0.6 Å inwards, and its nearest Bi (at first 3.02 Å away) moves about 0.15 Å outwards.", "No run was made at a negative charge, since the search stops where PBEsol shows no level of the defect's own for more electrons, so such a state isn't ruled out.", "The study in r²SCAN has these doubts, which the hybrid hasn't tested. A separate search, for the crystal's doping limits, found this defect lower, with a formation energy at the valence-band top of 3.33 eV at a charge of −1 and 5.32 eV at −2, though perhaps on another site. So a stable charge or a level may be missing or wrong here.", "The remaining notes are on the crystal's structure and ground state.", "Learned potentials relaxed some other structures of this formula and put them higher, and DFT didn't calculate them, so one may still be lower."]}, "run_times": {"this_property": ["Our DFT code, r²SCAN single point, 2 runs (20 atoms): 10 s (20 k-points) and 20 s (84 k-points) on 4 vCPUs (AMD EPYC).", "Our DFT code, r²SCAN single point with band energies, 2 runs (20 atoms, 20 k-points): 10 s (bands at 32 k-points) and 13 s (bands at 67 k-points) on 16 vCPUs (AMD EPYC).", "Our DFT code, r²SCAN single point with band energies, 3 runs (20 atoms): from 15 s (20 k-points, bands at 10 k-points) to 16 s (20 k-points, bands at 17 k-points) on 4 vCPUs (AMD EPYC), summing to 46 s.", "Our DFT code, HSE06 single point with band energies (20 atoms, 24 k-points, bands at 3 k-points): 90 s on 32 vCPUs (AMD EPYC).", "Our DFT code, r²SCAN DFPT Γ-point phonons, permittivity and Born charges with their ground state (20 atoms, 36 k-points, further k-points of its own for the field's response): 70 s on 16 vCPUs (AMD EPYC).", "pydefect, finite-size charge corrections, 15 runs: 2 to 6 s each on 4 vCPUs, summing to 44 s.", "Its runs, timed or not, include those on the perfect crystal, and the semilocal search for the defect's structures."]}}